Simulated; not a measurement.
{"formula": "Y2RhPt", "space_group": "P4/mmm", "property": "optical response and colour of a metal", "method": {"name": "r²SCAN", "program": "dft", "known_error": "In our tests on 21 metals, its reflectance near 633 nm missed the measured one by 4 percentage points in the median, but by 19 to 28 in copper, TiN and AuAl₂, and in an earlier test by 38 in VN."}, "notes": ["The spectrum is that of independent particles, without local fields or spin–orbit coupling. The free electrons' damping isn't calculated, but taken as 0.1 eV. The transitions between bands are smeared by 0.1 eV, and their lifetimes, which would smooth peaks and dips, are left out.", "A reflectance is a flat surface's at normal incidence, and the colour is that of its mirror reflection in daylight. They and ε are means over polarisations. The film is free-standing and has that mean ε, and the sunlight is AM1.5G. The sphere is far smaller than the wavelength, and a value for a range is a mean over photon energy.", "The lowest plasmon is taken as the first energy at which ε₁ rises through zero with an ε₂ under 2, or under 5 if that zero is sharp. The strongest peak of energy loss can lie far higher. Over 8 eV ε₁ often grazes zero, so the plasmon can be many eV wide, and another zero could have counted. Its energy hasn't been tested against measurement."], "values": {"unscreened_plasma_energy_of_free_electrons_eV": 5.85, "least_unscreened_plasma_energy_over_polarisations_eV": 5.67, "polarisation_of_plasmon_and_onset": "none, as they are those of the mean ε", "lowest_plasmon_eV": 11.35, "interband_onset_eV": null, "reflectance_percent": {"450 nm": 35, "550 nm": 49, "633 nm": 58, "650 nm": 59}, "permittivity_at_633_nm": {"ε1": -5.9, "ε2": 10}, "interband_ε2": {"0.5 eV": 47, "0.75 eV": 26, "1 eV": 19, "1.25 eV": 16, "1.5 eV": 15, "2 eV": 9.6, "3 eV": 7.3, "5 eV": 9.7}, "plasmonic_quality_−ε1/ε2_at_633_nm": 0.57, "colour_CIELAB": {"L*": 76, "a*": 2, "b*": 16, "C*": 16}, "sunlight_absorbed_by_an_opaque_piece_percent": 39, "daylight_through_a_10_nm_film_percent": 43, "width_of_hyperbolic_range_eV": 0.0, "absorption_of_a_small_sphere_in_water_um2_per_um3": {"400 to 700 nm": 27, "700 to 1350 nm": 6.4}, "mean_interband_ε2_from_800_to_2500_nm": 22}, "structure": {"cell": {"a": 3.44, "c": 6.939}, "sites": [["Y", "2g", 0, 0, 0.2468], ["Rh", "1c", 0.5, 0.5, 0], ["Pt", "1d", 0.5, 0.5, 0.5]], "relaxed_in": "r²SCAN", "starting_structure": "a calculated one from the Alexandria database"}, "ground_state": {"method": "r²SCAN", "program": "dft", "energy_above_hull_meV_per_atom": 37, "magnetic_order": "none"}, "notes_on_the_results": {"notes": ["The free electrons' plasma energy is 5.85 eV (5.7 across c and 6.2 along c). The mean ε₁ first rises through zero at 2.70 eV, but with an ε₂ of 7.3 that is too damped to count as a plasmon. The lowest zero that is sharp, or has little loss, is the plasmon at 11.35 eV.", "Up to 8 eV, the mean ε₂ of the transitions between bands has a local peak of 11 at 4.5 eV. It is already over 1 at 0.3 eV, the lowest energy that is looked at, so no onset is given. A clear window, in which it stays under 1 just above the plasmon, is looked for only where the plasmon lies under 5 eV.", "At 633 nm, depending on the polarisation, it reflects 56% across c and 62% along c, a contrast of 6 points.", "Between 0.5 and 5 eV, a small sphere of it in water absorbs with its most prominent peak at 2.61 eV, where its cross-section for each volume is 32 μm² per μm³ and ε is −0.19 + 5.8i for the polarisation that absorbs most. By 5 eV that cross-section has risen further, to 47. The sphere's plasmon needs ε₁ near −3.5 and a small ε₂.", "From 4.77 eV to 4.97 eV, ε₁ is negative for one polarisation and positive for another, and that is the widest of several such stretches. But to count as hyperbolic it has to be larger in size than ε₂ in both, and no such range is 0.05 eV wide. Within that stretch it comes nearest at 4.88 eV, where ε is 0.88 + 10i across c and −0.41 + 9.9i along c.", "The remaining notes are on the crystal's structure and ground state.", "Another structure of this formula, one from Alexandria in space group Amm2, lies 11 meV per atom below the crystal."]}, "run_times": {"this_property": ["r²SCAN single point with independent-particle optics (4 atoms, 810 k-points, 405-point k-mesh for the optics, 76 bands, k·p interpolation between the k-points): 54 s on 4 vCPUs (Intel Xeon)."]}}